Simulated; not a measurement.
{"formula": "Y2Cu2Al", "space_group": "Immm", "property": "Bader charges", "method": {"name": "r²SCAN, with Bader's analysis of the density", "program": "our DFT code", "known_error": "In our tests on over 100 crystals, our DFT code's and VASP's mean charges of an element differed by 0.01 e in the median, and by about 0.3 e at most, in perchlorates, where our DFT code's match a calculation with all the electrons."}, "notes": ["A Bader charge is not an oxidation state: in a salt it's usually smaller, and in an alloy it also counts how the atoms share the space.", "Our own script averages the atoms' charges, and gives any maximum of the density on a bond between two like atoms of a non-metal or metalloid to those atoms.", "Electrons between the atoms, as in an electride, count as an atom's unless the density has a maximum there."], "caution": "The crystal's structure or ground state is in some doubt; see the notes after the results.", "structure": {"cell": {"a": 4.195, "b": 5.526, "c": 8.614}, "sites": [["Y", "4i", 0, 0, 0.2995], ["Cu", "4g", 0, 0.2681, 0], ["Al", "2b", 0, 0.5, 0.5]], "relaxed_in": "r²SCAN", "starting_structure": "a calculated one from the Alexandria database"}, "values": {"mean_charges_e": {"Y": 1.52, "Cu": -1.5, "Al": -0.05}, "mean_basin_volumes_Å3": {"Y": 17.1, "Cu": 22.9, "Al": 20.0}}, "ground_state": {"method": "r²SCAN", "program": "our DFT code", "energy_above_hull_meV_per_atom": 11, "magnetic_order": "ferromagnetic", "kind_of_order_is_decided_in_this_method": false}, "notes_on_the_results": {"notes": ["The remaining notes are on the crystal's structure and ground state.", "The magnetic order is undecided, since the lowest states are too close to rank with confidence. DFT often gives a metal weak moments that the real one lacks, so this one's may not be real."]}, "run_times": {"this_property": ["Our DFT code, r²SCAN single point with Bader charges (5 atoms, 864 k-points, spin-polarised): 71 s on 4 vCPUs (AMD EPYC)."]}}